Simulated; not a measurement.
{"formula": "Fe3Co", "space_group": "P2_1/m", "property": "electric field gradients and quadrupole couplings", "method": {"name": "r²SCAN", "program": "dft", "known_error": "In our tests on 74 crystals, none a known magnet or with a U, 83 quadrupole couplings lay typically 10% from the measured ones, but small ones can be far off, and in four salts with nearly degenerate d orbitals Fe's Mössbauer splittings were mostly 1.6 to 3 times too large."}, "notes": ["The gradients are for atoms at rest. Vzz is the tensor's principal value of largest size. A coupling is the size of eQVzz/h, for the isotope's tabulated quadrupole moment Q (Stone, IAEA, INDC(NDS)-0833, 2021). A site's number counts its element's sites in the structure's order.", "The gradients are those of the magnetic state, whose order, uneven filling of the orbitals or slight distortion can give a site a gradient or an asymmetry that the structure's symmetry forbids. Where it makes a site's atoms differ, the largest is given. An NQR line leaves out the hyperfine field of that order, which would split it.", "The remaining notes are on the crystal's structure and ground state.", "r²SCAN puts the magnetic metals Cr, Fe and Co too low in energy beside many of their compounds, so one that has been made can seem unstable, most of all where that element is among its competing phases.", "r²SCAN can give a metal moments that are too large, or that the real one lacks, and can choose the wrong order."], "caution": "Some of these results are doubtful; see the notes after them.", "values": {"sites": {"Fe1": {"Vzz_1e21_V_per_m2": 1.04, "asymmetry": 0.27}, "Fe2": {"Vzz_1e21_V_per_m2": 0.31, "asymmetry": 0.58}, "Fe3": {"Vzz_1e21_V_per_m2": -0.52, "asymmetry": 0.95}, "Co": {"Vzz_1e21_V_per_m2": -1.73, "asymmetry": 0.93, "Vzz_axis": "along c", "isotope": "59Co", "quadrupole_coupling_size_MHz": 17.6, "highest_NQR_line_MHz": 3.42}}}, "structure": {"cell": {"a": 2.468, "b": 4.012, "c": 9.324, "beta": 94.78}, "sites": [["Fe", "2e", 0.0599, 0.25, 0.1892], ["Fe", "2e", 0.3107, 0.25, 0.9362], ["Fe", "2e", 0.5516, 0.25, 0.6832], ["Co", "2e", 0.8134, 0.25, 0.4372]], "relaxed_in": "r²SCAN", "starting_structure": "a calculated one from the Alexandria database"}, "ground_state": {"method": "r²SCAN", "program": "dft", "energy_above_hull_meV_per_atom": 52, "magnetic_order": "ferromagnetic"}, "notes_on_the_results": {"notes": ["By Löwdin's projections, Co's d orbitals hold 7.73 electrons, and dxy + dx²−y² − (dxz + dyz)/2 − dz² is −0.05, with z along the axis of Vzz. These counts move charge from anions to cations, so they compare only between sites with like neighbours, and to about 0.03 electron. A positive imbalance makes Vzz more positive, but uneven p orbitals, which aren't counted, often outweigh it.", "At Fe1, Fe2 and Fe3, a coarser mesh of k-points may change the gradient by up to a quarter, or by 0.04 × 10²¹ V/m² where it is small.", "Where the asymmetry is near 1, Vzz's sign and axis say little.", "The remaining notes are on the crystal's structure and ground state.", "Another structure of this formula, one from the Materials Project in space group P4/mmm, lies 47 meV per atom below the crystal."]}, "run_times": {"this_property": ["r²SCAN single point with electric field gradients, 2 runs (8 atoms, spin-polarised): 96 s (2,090 k-points) and 2.8 min (4,368 k-points) on 16 vCPUs (AMD EPYC).", "r²SCAN single point (8 atoms, 960 k-points, spin-polarised): 48 s on 16 vCPUs (AMD EPYC).", "Together these used 83 vCPU-minutes."]}}